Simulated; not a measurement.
{"formula": "PdPt3", "space_group": "I4/mmm", "property": "relaxed structure and formation energy", "method": {"name": "r²SCAN", "program": "dft", "known_error": "On alloys and other crystals with few anions or none in our tests, it missed measured formation enthalpies by 0.05 eV per atom and volumes by 1.5% on average. Its competing phases and elements may have used one too. Put on one zero, their energies agreed within 0.13 meV per atom in nine of ten, but about one magnetic run in fifty ended in another state."}, "notes": ["A learned potential took the relaxation's first steps, and DFT finished it. No distortion of lower symmetry was looked for, except any that an order of spins or orbitals brings, so the crystal may be unstable against one.", "The values with spin–orbit coupling rest on a further run, with no atom moved and the spins started along c. All the others leave it out.", "The hull is built from a list of measured and predicted phases of these elements, in the same method. Most of those were relaxed by a learned potential and then loosely by DFT, which in a few left the potential's cell as it was.", "In our tests the cohesive energies of 22 transition metals missed by 0.4 eV per atom on average, and a compound carries its elements' errors in proportion.", "The states at the Fermi level are averaged over about 0.1 eV.", "A label such as Pt1 counts that element's sites, in the structure's order.", "The formation energy is relative to fcc Pd (ferromagnetic in r²SCAN, unlike the real metal; the moments lower it by about 10 meV per atom) and fcc Pt.", "The relaxed crystal is itself among the listed phases, one from the Materials Project."], "caution": "Some of these results are doubtful; see the notes after them.", "values": {"formation_energy_eV_per_atom": -0.026, "energy_above_hull_meV_per_atom": 0, "cohesive_energy_eV_per_atom": 5.31, "band_gap_eV": 0.0, "states_at_fermi_level_per_eV_per_atom": 1.41, "unenhanced_sommerfeld_coefficient_mJ_per_K2_per_mol_of_atoms": 3.33, "density_g_per_cm3": 18.9, "volume_Å3_per_atom": 15.19, "magnetic_order": "ferromagnetic", "kind_of_order_is_decided_in_this_method": true, "net_moment_μB_per_formula_unit": 1.44, "formation_energy_with_spin_orbit_eV_per_atom": -0.03, "band_gap_with_spin_orbit_eV": 0.0, "dimensions_of_bonding": 3, "is_polar": false, "nearest_neighbours_Å": {"Pd–Pt": 2.78, "Pt–Pt": 2.78}, "neighbours": {"Pd": "12 Pt at 2.78 Å [cuboctahedron]", "Pt1": "8 Pt at 2.78 Å and 4 Pd at 2.78 Å [cuboctahedron]", "Pt2": "4 Pd at 2.78 Å and 8 Pt at 2.78 Å [cuboctahedron]"}, "shortest_distances_of_other_pairs_Å": {"Pd–Pd": 3.94}, "lowest_mixture_of_other_formulas": [{"formula": "Pd3Pt5", "space_group": "R-3m", "share_of_atoms": 0.5, "formation_energy_eV_per_atom": -0.036, "structure_is_from": "Alexandria"}, {"formula": "PdPt7", "space_group": "Fm-3m", "share_of_atoms": 0.5, "formation_energy_eV_per_atom": -0.015, "structure_is_from": "OQMD"}], "energy_above_that_mixture_meV_per_atom": 0}, "structure": {"cell": {"a": 3.936, "c": 7.845}, "sites": [["Pd", "2a", 0, 0, 0], ["Pt", "2b", 0, 0, 0.5], ["Pt", "4d", 0, 0.5, 0.25]], "relaxed_in": "r²SCAN", "before_relaxation": {"source": "a calculated one from the Materials Project", "space_group": "I4/mmm", "cell": {"a": 3.944, "c": 7.831}, "sites": [["Pd", "2a", 0, 0, 0], ["Pt", "2b", 0, 0, 0.5], ["Pt", "4d", 0, 0.5, 0.25]]}}, "notes_on_the_results": {"notes": ["Another structure of this formula, one from Alexandria in space group Cmmm, lies 4 meV per atom below the crystal, which counts as a tie, and has nearly the same volume.", "DFT often gives a metal weak moments that the real one lacks, so this one's may not be real.", "Its states at the Fermi level have no value with spin–orbit coupling, since the ground state and the further runs with it and without it don't all have the same net moment, which may or may not be the coupling's doing.", "The moments vanish in a run with spin–orbit coupling, so the magnetic order that is given may exist only without it."]}, "run_times": {"relaxation_and_ground_state": ["The learned potential PET-MAD, first guess at the structure, which DFT may not use (4 atoms): 14 s on 4 vCPUs (Intel Xeon).", "r²SCAN single point, 11 runs: from 6 s (4 atoms, 128 k-points, spin-polarised) to 25 s (8 atoms, 432 k-points, spin-polarised, light settings) on 4 vCPUs, summing to 2.4 min.", "r²SCAN single point, 2 runs (8 atoms, 432 k-points, spin-polarised, light settings): 8 to 9 s each on 16 vCPUs (AMD EPYC).", "r²SCAN relaxation, 2 runs (4 atoms, 600 k-points, spin-polarised): 10 s (4 steps) and 15 s (5 steps) on 4 vCPUs (AMD EPYC).", "r²SCAN relaxation, 2 runs (4 atoms, 3,456 k-points): 10 s (5 steps) and 23 s (spin-polarised, 4 steps) on 16 vCPUs.", "r²SCAN single point, 4 runs (4 atoms, 800 k-points, spin-polarised, light settings): 14 to 37 s each on 4 vCPUs (AMD EPYC), summing to 95 s.", "r²SCAN single point with band energies (4 atoms, 3,456 k-points, bands at 301 k-points, spin-polarised): 13 s on 16 vCPUs (AMD EPYC).", "r²SCAN single point with density of states (4 atoms, 15×15×15 k-mesh, spin-polarised): 9 s on 16 vCPUs (AMD EPYC).", "r²SCAN+SOC single point with density of states (4 atoms, 15×15×15 k-mesh): 86 s on 16 vCPUs (AMD EPYC).", "Together these used 61 vCPU-minutes."]}}